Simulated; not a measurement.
{"formula": "MgSe", "space_group": "P6_3mc", "property": "point defect", "of": {"defect": "N on Se's site"}, "method": {"name": "r²SCAN+rVV10 supercell at one k-point, searched from several starting structures in PBEsol, corrected for its size, and set against HSE06's band edges", "program": "VASP 6.6.1, with our DFT code for the band edges and the permittivity, and pydefect 0.10.1 for the correction", "known_error": "Twenty-four acceptors' levels were 0.26 eV from measured ones on average, and mostly too deep; formation energies were 0.5 eV off for Schottky and Frenkel pairs, nearly all in halides, and a like calculation of neutral oxygen vacancies was 0.8 eV off."}, "notes": ["Charges from +1 to −1 were calculated, in a supercell of 48 atoms whose images lie 10.8 Å apart. There, at one mean-value k-point, away from Γ, VASP relaxed six defect structures with PBEsol, and then, with r²SCAN+rVV10, the best at each charge that the defect held. A relaxation stops, often at its first step in the second functional, once it is predicted to gain under 4 meV more in the first or 8 meV in the second, and that gain is counted. One that runs out of steps may have up to 50 meV left. The size correction (after Kumagai and Oba) uses a static permittivity of 6.5 to 7.0 by axis.", "Only the nearest neighbours are listed, so longer bonds may be left out.", "The remaining notes are on the crystal's structure and ground state.", "A real form can lie above another if it is made at high pressure or temperature. DFT can also misrank two forms, as r²SCAN puts rutile above anatase, and hcp Co above bcc.", "The gap in r²SCAN+rVV10 is typically 20 to 30% too narrow, by our tests."], "caution": "Some of these results are doubtful; see the notes after them.", "values": {"stable_charges": null, "transition_levels": null, "formation_energy_with_fermi_level_at_valence_band_top_eV": null, "formation_energy_with_fermi_level_in_mid_gap_eV": null}, "structure": {"cell": {"a": 4.208, "c": 6.791}, "sites": [["Mg", "2b", "1/3", "2/3", 0], ["Se", "2b", "1/3", "2/3", 0.3787]], "relaxed_in": "r²SCAN+rVV10", "starting_structure": "a calculated one from the Materials Project"}, "ground_state": {"method": "r²SCAN+rVV10", "program": "our DFT code", "energy_above_hull_meV_per_atom": 19, "magnetic_order": "none"}, "notes_on_the_results": {"notes": ["The band edges are HSE06's, by our DFT code, 3.7 eV apart. Aligned by the mean electrostatic potential, HSE06's valence-band top lies 0.33 eV below r²SCAN+rVV10's, and its conduction-band bottom 0.03 eV above r²SCAN+rVV10's, whose gap is 3.32 eV with the supercell's settings. Unless it is said below, a deep level stays put while those edges move, so its depth changes by that edge's shift.", "The defect's levels aren't settled, since at a charge of +1 the whole cell rearranged. Started from the same rearrangement, the perfect supercell gains nothing that matters in PBEsol, so the rearrangement is the defect's own, and reaches too far for this cell.", "The study goes on without counting those runs of the defect, so none of the numbers below is settled. That leaves no calculated state at a charge of +1, though one there may be stable. It may lie far lower, so any formation energy below may be far too high, and any charge beyond those that were calculated is a guess. As the Fermi level rises through the gap, the defect's charge goes from 0 to −1. (0/−1) lies 1.08 eV above the valence-band top and 2.61 eV below the conduction-band bottom: its hole traps itself on a single N (one with 4 Mg neighbours). That comes from the closed shell's own orbital, counted from the band edge, which avoids the self-interaction that spreads such a carrier. This level moves with that edge, so HSE06's shift is no part of its depth.", "At a charge of −1, it has 4 Mg at 2.03 Å, where Se had 4 Mg at 2.57 Å. At a charge of 0 the defect has the trapped hole. 72% of its orbital is on one N. The N's 4 bonds to Mg, of 2.03 Å, lengthen by between 0.08 and 0.16 Å.", "Formation energy, not settled: 1.48 eV with the Fermi level in mid-gap (2.25 eV at the valence-band top and −0.36 eV at the conduction-band bottom), under the conditions of growth that favour the defect most, with chemical potentials, counted from the elements at 0 K, of −1.03 eV for N and −1.99 eV for Se, in equilibrium with N₂ gas at 1000 K and 1 bar and solid Mg₃N₂ from the Materials Project. Where the energy is below zero, the defect would form until it had moved the Fermi level.", "At a charge of 0 the defect can capture an electron from the conduction-band bottom, which frees 2.61 eV. Its luminescence isn't settled, since its levels aren't, so these numbers are only for information. The atoms then move, by 2.4 amu^½ Å in mass-weighted distance, and give 0.62 eV to phonons, so the emission peaks at 1.99 eV. Of that relaxation, 0.16 eV is the correction for the cell's size, mostly for the ions' polarisation beyond it. The motion and its forces are only those within the cell. By the forces that set off that motion, the phonons' mean energy is 40 meV, and so the Huang–Rhys factor is 15. That makes the band 0.37 eV wide at half its height in the cold, and 0.46 eV at 300 K. The two states' parabolas cross 1.6 eV up, which is the classical barrier to capture without light. Any error in HSE06's gap passes into these energies.", "At a charge of +1 at least one starting structure didn't settle, or rearranged the whole cell, and is left out.", "These further numbers aren't settled. A state at a charge of +1 isn't counted, since the whole cell rearranged. If it is counted, then by r²SCAN+rVV10's own states, at +1, 0 and −1, without the trapped one, (+1/0) lies 0.09 eV above the valence-band top. A carrier in a wide orbital is counted from its band edge there, and moves with it from r²SCAN to HSE06. The energy of so spread a hole depends on the cell. At its one k-point, the perfect crystal's highest filled level lies 0.11 eV below the valence-band top.", "The remaining notes are on the crystal's structure and ground state.", "The crystal lies 19 meV per atom above another structure of this formula, a measured one (COD 9008673) in space group Fm-3m."]}, "run_times": {"this_property": ["Our DFT code, r²SCAN single point, 2 runs (4 atoms): 3 s (144 k-points) and 4 s (486 k-points) on 4 vCPUs (AMD EPYC).", "Our DFT code, r²SCAN single point with band energies, 3 runs (4 atoms): from 2 s (144 k-points, bands at 3 k-points) to 5 s (144 k-points, bands at 64 k-points) on 4 vCPUs (AMD EPYC), summing to 10 s.", "Our DFT code, HSE06 single point with band energies (4 atoms, 75 k-points, bands at 1 k-point): 11 s on 16 vCPUs (Intel Xeon).", "Our DFT code, r²SCAN DFPT Γ-point phonons, permittivity and Born charges with their ground state (4 atoms, 144 k-points, 144-point k-mesh for the field's response in a reduced basis): 48 s on 4 vCPUs (AMD EPYC).", "pydefect, finite-size charge corrections, 12 runs: 2 to 3 s each on 4 vCPUs (Intel Xeon), summing to 27 s.", "Its runs, timed or not, include those on the perfect crystal, and any on an element, but not those behind its hull of competing phases."]}}